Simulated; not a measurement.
{"formula": "LaTiO2N", "space_group": "P2_1", "property": "orbital make-up of the electronic states", "method": {"name": "r²SCAN, with Löwdin's projections of the states", "program": "our DFT code", "known_error": "In our tests on 61 crystals, our DFT code and VASP agreed within 0.05 eV on a centre and 1 point on a share nine times in ten, but another choice of orbitals often changes a share by 10 to 60% of itself, and typically moves a centre by 0.1 eV, or by 0.3 for an early metal's d and 0.7 for a metal's p."}, "notes": ["Our DFT code projects the states on free atoms' orbitals, made orthogonal by Löwdin's method, and our own script averages over energy, so counts and shares are approximate.", "A shell's centre is the mean energy of the middle 80% of its filled states, over all its element's atoms, and its marks are the means around their 10% and 90% points. Its count includes its share of the bonds, so a formally empty shell has one too.", "What a shell has below the lowest energy that is counted, as in the 2s bands of N, O and F, is left out, so its count can be short.", "Energies are from the valence-band top, and states are counted down to −12 eV. A shell may have gaps between its marks, so its centre is a mean and needn't be a level. Weight in a distant band can pull a mark far out, and the centre too.", "The shares of the highest filled and the lowest empty state are means over any states that are degenerate with them. Those within 0.3 eV can differ, since a flatter band nearby can outweigh that state.", "The rest of the states lies in shells that aren't named, such as most elements' outer s, or in no orbital, as between the atoms. Most metals' empty p shells aren't projected on, so their neighbours' counts and shares take in part of that weight.", "The d shell of La is wide enough to take in part of the neighbours' states, so its weight in the filled states can be too high.", "The f shell of La is empty in the free atom, so its count is mixed in from other states, and its weight in the filled states depends much on the projection.", "r²SCAN puts the empty f levels of La too low, so their share of the lowest empty states can be too high.", "The remaining notes are on the crystal's structure and ground state.", "The gap in r²SCAN is typically 20 to 30% too narrow, by our tests."], "structure": {"cell": {"a": 5.543, "b": 5.558, "c": 7.993, "beta": 90.44}, "sites": [["La", "2a", 0.2485, 0, 0.2416], ["La", "2a", 0.2477, 0.9918, 0.7572], ["Ti", "2a", 0.249, 0.4949, 0.5146], ["Ti", "2a", 0.2651, 0.497, 0.9973], ["O", "2a", 0.0482, 0.1778, 0.9869], ["O", "2a", 0.0518, 0.787, 0.4854], ["O", "2a", 0.2372, 0.4489, 0.2517], ["O", "2a", 0.4521, 0.1874, 0.5142], ["N", "2a", 0.2442, 0.5129, 0.7459], ["N", "2a", 0.4569, 0.7752, 0.0133]], "relaxed_in": "r²SCAN", "starting_structure": "a calculated one from the Alexandria database"}, "values": {"filled_shells": {"La 5d": {"electrons_per_atom": 1.2, "centre_eV": -3.24, "lower_mark_eV": -4.7, "upper_mark_eV": -1.1}, "La 4f": {"electrons_per_atom": 0.2, "centre_eV": -2.18, "lower_mark_eV": -4.1, "upper_mark_eV": -0.6}, "Ti 3d": {"electrons_per_atom": 2.0, "centre_eV": -3.35, "lower_mark_eV": -4.9, "upper_mark_eV": -1.2}, "O 2p": {"electrons_per_atom": 4.9, "centre_eV": -3.33, "lower_mark_eV": -4.9, "upper_mark_eV": -1.5}, "N 2p": {"electrons_per_atom": 4.0, "centre_eV": -1.93, "lower_mark_eV": -3.8, "upper_mark_eV": -0.6}}, "shares_within_0.3_eV_of_the_valence_band_top_percent": {"N 2p": 68, "O 2p": 11, "La 5d": 8, "Ti 3d": 7, "La 4f": 3, "the rest": 3}, "shares_within_0.3_eV_of_the_conduction_band_bottom_percent": {"Ti 3d": 88, "La 5d": 4, "O 2p": 3, "La 4f": 3, "N 2p": 1, "the rest": 1}, "shares_of_the_highest_filled_state_percent": {"N 2p": 66, "O 2p": 13, "La 5d": 8, "Ti 3d": 8, "La 4f": 3, "the rest": 2}, "shares_of_the_lowest_empty_state_percent": {"Ti 3d": 94, "La 5d": 3, "La 4f": 2, "O 2p": 1}}, "ground_state": {"method": "r²SCAN", "program": "our DFT code", "energy_above_hull_meV_per_atom": 0, "magnetic_order": "none"}, "run_times": {"this_property": ["Our DFT code, r²SCAN single point with density of states (20 atoms, 100 k-points, 700-point k-mesh for the density of states): 89 s on 16 vCPUs (AMD EPYC)."]}}